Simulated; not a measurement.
{"formula": "Mg2WMoN4", "space_group": "P-6m2", "property": "refractive index and optical absorption", "method": {"name": "r²SCAN by independent particles, moved to HSE06's gap, without excitons, local fields, phonons or spin–orbit coupling", "program": "dft", "known_error": "In our tests on 54 crystals with direct gaps over 1.2 eV, it missed the refractive index measured below the gap by 3% on average, while Abbe numbers were about a quarter too high, and absorption near the edge was often only half the measured."}, "notes": ["If p, d or f levels of W form a band edge, spin–orbit coupling mixes them, which can shrink the spread between polarisations.", "The onsets share the error of HSE06's gap. In our tests on 150 semiconductors to which it gave 1 to 4 eV, HSE06 missed the measured gap by 0.3 eV on average, and was up to about 1 eV too narrow in ionic ones."], "caution": "Some of these results are doubtful; see the notes after them.", "values": {"refractive_index_at_long_wavelengths": 3.15, "electronic_permittivity": 9.94, "refractive_index_at_589_nm": 3.51, "refractive_index_at_589_nm_by_polarisation": {"across c": 3.83, "along c": 2.76}, "birefringence_at_long_wavelengths": 0.728, "birefringence_at_589_nm": 1.069, "abbe_number": null, "onset_of_direct_absorption_at_1_per_μm_eV": 2.29, "onset_above_band_gap_eV": 1.26, "onset_of_direct_absorption_at_10_per_μm_eV": 2.91, "direct_absorption_at_589_nm_per_μm": 0, "efficiency_of_an_ideal_solar_cell_0.5_μm_thick_by_direct_absorption_percent": 5.8}, "structure": {"cell": {"a": 2.909, "c": 10.546}, "sites": [["Mg", "2g", 0, 0, 0.2505], ["W", "1c", "1/3", "2/3", 0], ["Mo", "1f", "2/3", "1/3", 0.5], ["N", "2h", "1/3", "2/3", 0.3777], ["N", "2i", "2/3", "1/3", 0.1231]], "relaxed_in": "r²SCAN", "starting_structure": "a calculated one from the Open Quantum Materials Database"}, "ground_state": {"method": "r²SCAN", "program": "dft", "energy_above_hull_meV_per_atom": 0, "magnetic_order": "none"}, "notes_on_the_results": {"notes": ["Every transition is moved up by 0.56 eV, which makes the least direct gap 2.28 eV, as in HSE06. The band gap in HSE06 is 1.04 eV, and without phonons nothing is absorbed between the two.", "The transition across r²SCAN's least direct gap, at Γ, is allowed: its Kane energy 2|p|²/m is 3.14 eV, as a mean over polarisations (4.7 across c and 0.00 along c). That is summed over the 2 transitions within about 0.03 eV of the lowest.", "Some polarisation reaches 1 per μm at 2.28 eV, and at 2.68 eV all of them do, a spread of 0.40 eV. By axis, it is first reached at 2.28 eV across c and 2.68 eV along c.", "Up to 9 eV, the mean ε₂, smoothed by 0.1 eV, has peaks of 13 at 4.5 eV, 11 at 7.1 eV and 11 at 7.9 eV.", "The mean index rises by 0.3152 from 656 to 486 nm, for an Abbe number of 8.0, which doesn't count, since the crystal absorbs at or near those wavelengths.", "Sunlight (AM1.5G) offers 46.4 mA/cm² above the band gap of 1.04 eV, of which a film 500 nm thick on a mirror, with no reflection at its front, absorbs 9.0 by direct transitions. With only the radiative loss of a perfect absorber with that gap, a film's efficiency would be 5.8%. With so indirect a gap a real film also absorbs with a phonon's help, as silicon does, and could be far more efficient.", "Spin–orbit coupling, which is left out, narrows the least direct gap by 0.09 eV, and may move the onsets by as much.", "The remaining notes are on the crystal's structure and ground state.", "At its size, the gap in r²SCAN is typically 20 to 40% too narrow, by our tests, and can be under half the real one."]}, "run_times": {"this_property": ["HSE06 single point with band energies (8 atoms, 243 k-points, bands at 3 k-points): 16 s on 16 vCPUs (AMD EPYC).", "HSE06 single point (8 atoms, 243 k-points): 10 s on 16 vCPUs (AMD EPYC).", "r²SCAN single point with independent-particle optics (8 atoms, 576 k-points, 64 bands, k·p interpolation between the k-points): 31 s on 4 vCPUs (AMD EPYC).", "r²SCAN single point with independent-particle optics (8 atoms, 576 k-points, 1 k-point for the optics, 22 empty bands): 12 s on 4 vCPUs (AMD EPYC).", "Together these used 9.8 vCPU-minutes."]}}